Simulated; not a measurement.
{"formula": "Ba2Ca6Rh", "space_group": "Fm-3m", "property": "electric field gradients and quadrupole couplings", "method": {"name": "r²SCAN", "program": "dft", "known_error": "In our tests on 74 crystals, 83 quadrupole couplings of various elements lay typically 10% from the measured ones, and within 25% four times in five, though small ones can be far off."}, "notes": ["The gradients are for atoms at rest. Vzz is the tensor's principal value of largest size. A coupling is the size of eQVzz/h, for the isotope's tabulated quadrupole moment Q (Stone, IAEA, INDC(NDS)-0833, 2021)."], "caution": "The crystal's structure or ground state is in some doubt; see the notes after the results.", "values": {"sites": {"Ba": {"Vzz_1e21_V_per_m2": 0.0}, "Ca": {"Vzz_1e21_V_per_m2": -2.0, "asymmetry": 0.0, "Vzz_axis": "along ⟨100⟩ (towards a neighbouring Rh)", "isotope": "43Ca", "quadrupole_coupling_size_MHz": 1.97, "highest_NQR_line_MHz": 0.423}, "Rh": {"Vzz_1e21_V_per_m2": 0.0}}}, "structure": {"cell": {"a": 11.578}, "sites": [["Ba", "8c", 0.25, 0.25, 0.25], ["Ca", "24e", 0.2409, 0, 0], ["Rh", "4a", 0, 0, 0]], "relaxed_in": "r²SCAN", "starting_structure": "a calculated one from the Alexandria database"}, "ground_state": {"method": "r²SCAN", "program": "dft", "energy_above_hull_meV_per_atom": 11, "magnetic_order": "none", "kind_of_order_is_decided_in_this_method": false}, "notes_on_the_results": {"notes": ["Among the atoms of Ca, Vzz lies along 3 different directions.", "The remaining notes are on the crystal's structure and ground state.", "The magnetic order is undecided, since the runs disagree on how the lowest states rank."]}, "run_times": {"this_property": ["r²SCAN single point with electric field gradients (9 atoms, 1,024 k-points): 9 s on 16 vCPUs (AMD EPYC).", "r²SCAN single point with electric field gradients (9 atoms, 8×8×8 k-mesh): 15 s on 4 vCPUs (AMD EPYC).", "Together these used 3.4 vCPU-minutes."]}}